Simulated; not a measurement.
{"formula": "Pb2BiAuTe2S3", "space_group": "Pmmn", "property": "lattice thermal conductivity", "of": {"temperature_K": 300}, "method": {"name": "the phonons' Boltzmann equation with three-phonon, four-phonon and isotope scattering but none by electrons, and wave-like tunnelling between branches, on forces from r²SCAN+rVV10", "program": "The DFT code, phono3py 4.13 and FourPhonon 1.3, with our own scripts for the force constants", "known_error": "In our test on six metals, against the lattice's part in published calculations that have the electrons' scattering, three came within 15% and three were about 2 to 4 times too high, and four carbides and nitrides that we checked for their high values were 4 to 9 times too high."}, "notes": ["The conductivity is a mean over directions, for the perfect lattice as it is at 0 K, whether or not that survives to this temperature.", "The force constants were fitted to the forces in 78 randomly displaced supercells, without the long-range forces of Born charges, which need a gap.", "Across weak bonds the value is the least sure: in three layered crystals, other random supercells moved it by 11 to 24%, and the ratio of the best direction to the worst by up to 37%.", "The strongest bonds set the cubic forces' share, which says little of a loosely held atom.", "The carriers' medians are weighted by the heat that each mode carries, and that of the free path needn't be the product of the other two. These medians follow whichever modes still carry the heat, so more scattering can raise them.", "The carriers' speed along a direction is only its part that way, and the figures that name no direction are of the mean.", "Branches are counted from the lowest at each wavevector.", "The phonons' mesh has 455 wavevectors, and a listed mode's share of the heat is that of all its equivalent wavevectors together. The modes nearest Γ also stand for the longer waves that the mesh misses, so their shares, and those of the lowest frequencies, depend on the mesh. The four-phonon rates are sampled at random, so the lifetime and share of a mode that is scattered mostly that way can be far off.", "Tunnelling between branches is in the conductivity, and is left out of the shares of the heat and of the medians.", "The heat capacity and the diffusivity too are the vibrations' alone.", "The supercells' electrons are smeared by 0.2 eV, which weakens any anomaly that comes from the Fermi surface.", "Wavevectors q are in the reciprocal axes of the conventional cell.", "The vibrations are calculated without spin–orbit coupling, which can shift them with such heavy atoms."], "caution": "Some of these results are doubtful; see the notes after them.", "values": {"conductivity_W_per_m_K": 1.2, "conductivity_by_axis_W_per_m_K": {"a": 1.9, "b": 1.2, "c": 0.39}, "isotopically_pure_conductivity_W_per_m_K": 1.2, "conductivity_in_100_nm_grains_W_per_m_K": 1.1, "conductivity_by_axis_within_one_100_nm_grain_W_per_m_K": {"a": 1.8, "b": 1.1, "c": 0.32}, "frequency_below_which_heat_is_carried_in_100_nm_grains_cm-1": {"50%": 48, "90%": 150}, "percent_of_heat_by_the_lowest_three_branches_in_100_nm_grains": 28, "lattice_thermal_diffusivity_mm2_per_s": 0.78, "isochoric_heat_capacity_MJ_per_m3_K": 1.51, "heat_carriers": {"median_free_path_nm": 5.9, "median_speed_km_per_s": 1.5, "median_lifetime_ps": 4.6, "percent_of_heat_capacity_that_carries_half_the_heat": 4.3}, "heat_carriers_along_the_best_direction": {"median_speed_km_per_s": 1.3, "median_lifetime_ps": 4.2, "percent_of_heat_capacity_that_carries_half_the_heat": 3.3}, "heat_carriers_along_the_worst_direction": {"median_speed_km_per_s": 1.3, "median_lifetime_ps": 12, "percent_of_heat_capacity_that_carries_half_the_heat": 0.17}, "frequency_below_which_heat_is_carried_cm-1": {"50%": 42, "90%": 147}, "percent_of_heat_by_frequency_cm-1": {"0 to 20": 20, "20 to 40": 30, "40 to 60": 16, "60 to 80": 10, "80 to 100": 4, "100 to 120": 5, "120 to 140": 4, "140 to 160": 4, "160 to 180": 3, "over 180": 4}, "percent_of_heat_by_branch": {"1": 14, "2": 11, "3": 7, "4": 5, "5": 2, "6": 3, "7 to 54": 59}, "modes_that_carry_the_most_heat": [{"branch": 2, "at": "q = (1/13, 1/5, 1/7)", "equivalent_wavevectors": 8, "frequency_cm-1": 15, "speed_km_per_s": 2.0, "lifetime_ps": 17, "percent_of_heat": 1.6}, {"branch": 1, "at": "q = (1/13, 1/5, 1/7)", "equivalent_wavevectors": 8, "frequency_cm-1": 15, "speed_km_per_s": 1.6, "lifetime_ps": 26, "percent_of_heat": 1.6}, {"branch": 2, "at": "q = (1/13, 1/5, 0)", "equivalent_wavevectors": 4, "frequency_cm-1": 14, "speed_km_per_s": 1.7, "lifetime_ps": 35, "percent_of_heat": 1.3}, {"branch": 3, "at": "q = (0, 1/5, 0)", "equivalent_wavevectors": 2, "frequency_cm-1": 17, "speed_km_per_s": 3.0, "lifetime_ps": 18, "percent_of_heat": 1.3}, {"branch": 4, "at": "q = (1/13, 0, 0)", "equivalent_wavevectors": 2, "frequency_cm-1": 22, "speed_km_per_s": 3.1, "lifetime_ps": 13, "percent_of_heat": 1.2}, {"branch": 8, "at": "q = (1/13, 1/5, 1/7)", "equivalent_wavevectors": 8, "frequency_cm-1": 35, "speed_km_per_s": 2.8, "lifetime_ps": 7.5, "percent_of_heat": 1.1}, {"branch": 1, "at": "q = (1/13, 0, 1/7)", "equivalent_wavevectors": 4, "frequency_cm-1": 14, "speed_km_per_s": 2.0, "lifetime_ps": 20, "percent_of_heat": 1.1}, {"branch": 2, "at": "q = (0, 1/5, 1/7)", "equivalent_wavevectors": 4, "frequency_cm-1": 13, "speed_km_per_s": 1.8, "lifetime_ps": 26, "percent_of_heat": 1.1}], "heat_capacity_weighted_anharmonic_linewidth_percent_of_frequency": 5.8, "cubic_forces_at_classical_thermal_displacements_percent_of_harmonic": 21, "four_phonon_percent_of_heat_carrying_phonons_scattering": 24, "tunnelling_percent_of_conductivity": 20}, "structure": {"origin_choice": 2, "cell": {"a": 4.087, "b": 12.363, "c": 9.434}, "sites": [["Pb", "4e", 0.25, 0.5783, 0.1841], ["Bi", "2a", 0.25, 0.25, 0.1401], ["Au", "2b", 0.25, 0.75, 0.5062], ["Te", "4e", 0.25, 0.1093, 0.4888], ["S", "2a", 0.25, 0.25, 0.8635], ["S", "4e", 0.25, 0.5919, 0.8871]], "relaxed_in": "r²SCAN+rVV10", "starting_structure": "a measured one from the Crystallography Open Database"}, "ground_state": {"method": "r²SCAN+rVV10", "program": "dft", "energy_above_hull_meV_per_atom": 0, "magnetic_order": "none"}, "notes_on_the_results": {"notes": ["In r²SCAN+rVV10 the crystal has no gap, or one of under 0.1 eV. Heat that electrons carry, which is most of a good metal's, is left out, and so is their scattering of phonons. In our test, InAs, InSb and black phosphorus, whose calculated gaps are under 0.1 eV, came within 13% of their measured conductivities. Cu, TiC and θ-TaN came within 15% of the lattice's part in published calculations that have that scattering, but W was 4 times as high. Al was about 2 to 3.5 times as high as published even without it. TiN, HfN, TaC and NbC, which were checked for their high values, were 4 to 9 times as high as published lattice parts.", "The conductivity would be 31% higher without four-phonon scattering, and 2% lower in the relaxation-time approximation.", "Our own correction for the longest sound waves, which phono3py's mesh samples poorly, gives 5% of the conductivity.", "The grains' walls are taken to scatter every phonon. The conductivity in grains includes 0.23 W/(m K) of tunnelling, which was calculated again with the walls' scattering added to the modes' widths. The values by axis within one grain include tunnelling.", "Tunnelling isn't calculated again for the mean values without four-phonon scattering and with one isotope of each element, but is held at 0.23 W/(m K).", "By the fitted force constants, the lowest optical mode at Γ is 15 cm⁻¹, with 40% of its kinetic energy on Te, 25% on Pb, 20% on Au and 12% on Bi; and the lowest mode of the waves that double the cell, at q = (0, 0, 1/2), is 11 cm⁻¹, moving the atoms mostly along a, with 63% of its kinetic energy on Pb and 32% on Bi. Under 40 cm⁻¹ the fit can be off by tens of cm⁻¹, and can hide a weak instability. A mode can be low because its atoms are heavy, so these shares needn't show which atom is held most loosely.", "At 300 K its phonons are strongly damped. Heat then also shifts their frequencies, which is left out, and can change the value by a third or more.", "A separate calculation of its harmonic spectrum, by frozen waves, found no imaginary mode at its own wavevectors.", "The remaining notes are on the crystal's structure and ground state.", "Learned potentials relaxed some other structures of this formula and put them higher, and DFT didn't calculate them, so one may still be lower."]}, "run_times": {"this_property": ["Drawing of randomly displaced supercells: 1 s on 4 vCPUs (Intel Xeon).", "r²SCAN+rVV10 single point, 82 runs: from 19 s (54 atoms, 12 k-points) to 3.2 min (90 atoms, 24 k-points) on 16 vCPUs, summing to 1.7 h.", "phono3py and FourPhonon, phonon Boltzmann transport with three-phonon scattering and randomly sampled four-phonon processes, after a fit of force constants to given forces (18 atoms, 455 three-phonon q-points): 3.6 min on 16 vCPUs (AMD EPYC).", "Together these used 28 vCPU-hours."]}}